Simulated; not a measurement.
{"pair": "Cd–Lu", "atomic_numbers": [48, 71], "series": ["Short-range repulsion between Cd and another atom", "Short-range repulsion between Lu and another atom"], "about": "The energy of two neutral atoms as they're pushed together, over that of the separate atoms in the same method. It sets how an ion scatters and slows in plasma etching, sputtering and implantation. Each value is that of the lowest electronic state found with the nuclei at rest. A real collision can be too fast to stay in that state, and can eject electrons, and in a solid the neighbours change the last few eV.", "method": "All-electron calculations in PySCF, spin-unrestricted, with scalar relativity (spin-free X2C), Gaussian nuclei, density fitting and no spin–orbit coupling. The basis is Dyall's uncontracted all-electron triple-zeta one, to which we added even-tempered diffuse functions, and d and f functions in its gaps. It has no counterpoise correction. Of the functionals, r²SCAN is the main one, and only ωB97M-V has a term for dispersion.", "search": "At each distance r²SCAN searched the spins and the numbers of filled σ, π, δ and φ orbitals, in the like double-zeta basis, with real orbitals and the symmetry C2v. It moved one electron at a time, tried the neighbouring distances' configurations and orbitals, and tried opposite spins on the two atoms. The other methods ranked up to twelve of its configurations within 2 eV of its lowest, in that basis. Its own lowest few and each of theirs were then run in the triple-zeta basis, where each method gives its lowest. They all start from r²SCAN's orbitals, so they can miss a state that it puts higher or lacks, as where Hartree–Fock would part the two spins further, or slide into another of the same symmetry. No solution's stability was tested, so one may be a saddle point, and too high. For each free atom, up to eight within 2 eV were run in every method. A d-block atom was also run from every high-spin filling of its s and d orbitals, and of their hybrids. Under about 100 eV, Hartree–Fock then made a like search of its own for the pair, and gives the lower of its two results. MP2 and CCSD(T) weren't run on that search's states.", "correlated_methods": "CCSD(T) is unrestricted MP2 in the triple-zeta basis, plus the difference between CCSD(T) and MP2 in the double-zeta one, without its highest empty orbitals. For the pair it's the lowest over the configurations that are lowest in r²SCAN, ωB97M-V or MP2. A run with an amplitude over 0.6 has broken down, and isn't counted, for the pair or for an atom. CCSD(T) also needs the same Hartree–Fock determinant in both bases. So under 100 eV it isn't given where a jump in the difference between their MP2 correlation energies suggests otherwise, as at about 0.2% of points. MP2 and CCSD(T) correlate the outer 35 of the 119 electrons, and are given only at distances where a gap still lies between those and the rest. In MP2 tests of four heavy pairs that freeze shallow shells, that raised the repulsion by up to 4% at 20 to 110 eV, and by up to 16% at a few eV.", "formulas": "ZBL, Kr–C and Molière aren't calculations of this pair. They're the general screened Coulomb formulas that simulators of sputtering and implantation use, with the last two on Firsov's screening length, as in SDTrimSP's manual (Mutzke et al., report IPP 2019-02).", "numerical_checks": "A sample of 89 pairs was searched again, about twice as widely. Atoms with open d shells are the hardest to search, and there is one such atom in 39 of those pairs, and two in 14. Of the sample's 1845 distances, the second search was over 0.05 eV lower at 5 (at worst by 0.08 eV, for Mg–La at 2.2 Å, or 4% of its energy of 2.11 eV), and the first at 4 (at worst by 0.12 eV, for Br–Zr at 2 Å, or 7.1% of its energy of -1.67 eV). At 24 test geometries of 12 pairs, a much finer grid, exact integrals on the same density, and dropping fewer nearly dependent functions each moved r²SCAN's repulsion by at most 0.004 eV, and at most 0.7%.", "lab_check": "This sort of pair hasn't been checked against measurements, which we have only for pairs of noble gases. Pairs of noble gases missed our check against 26 curves of 14 pairs, which were fitted to the scattering of fast beams between 1954 and 1974, and mostly come from one review (Leonas, Sov. Phys. Usp. 15, 266 (1973)). At the middles of those curves, from 0.4 to 78 eV, r²SCAN's closest approach is off by a mean 5.4% (the mark was 5%, the signed mean is +3.7% and the worst 13%), CCSD(T)'s by 5.4% and the ZBL formula's by 9.7%. In its changes between pairs, of a mean 0.61 Å, r²SCAN is off by 21% (the mark was a third), with the right sign in 219 of the 222 over 0.1 Å.", "free_atoms_in_r²SCAN": {"Cd": {"spin": 0, "highest_filled_level_eV": -5.84}, "Lu": {"spin": 1, "highest_filled_level_eV": -2.62}}, "energies_eV": [{"distance_Å": 0.4, "r²SCAN": 7660.1, "LDA": 7641.9, "PBE0": 7655.3, "ωB97M-V": 7660.7, "Hartree–Fock": 7662.7, "ZBL": 8413.2, "Kr–C": 7430.0, "Molière": 8944.5}, {"distance_Å": 0.45, "r²SCAN": 5293.6, "LDA": 5279.9, "PBE0": 5289.9, "ωB97M-V": 5294.3, "Hartree–Fock": 5292.5, "MP2": 5299.4, "CCSD(T)": 5298.1, "ZBL": 5936.6, "Kr–C": 5182.5, "Molière": 6484.6}, {"distance_Å": 0.5, "r²SCAN": 3722.1, "LDA": 3711.5, "PBE0": 3719.8, "ωB97M-V": 3723.4, "Hartree–Fock": 3721.2, "ZBL": 4285.3, "Kr–C": 3696.6, "Molière": 4772.8}, {"distance_Å": 0.6, "r²SCAN": 1991.5, "LDA": 1984.3, "PBE0": 1990.7, "ωB97M-V": 1993.6, "Hartree–Fock": 1992.5, "ZBL": 2353.7, "Kr–C": 1983.1, "Molière": 2670.2}, {"distance_Å": 0.7, "r²SCAN": 1135.4, "LDA": 1129.9, "PBE0": 1135.2, "ωB97M-V": 1137.5, "Hartree–Fock": 1137.8, "ZBL": 1362.8, "Kr–C": 1121.9, "Molière": 1539.6}, {"distance_Å": 0.8, "r²SCAN": 662.6, "LDA": 658.5, "PBE0": 662.9, "ωB97M-V": 664.8, "Hartree–Fock": 666.2, "ZBL": 820.9, "Kr–C": 659.1, "Molière": 906.8}, {"distance_Å": 0.9, "r²SCAN": 396.4, "LDA": 393.5, "PBE0": 397.1, "ωB97M-V": 398.6, "Hartree–Fock": 400.2, "ZBL": 510.3, "Kr–C": 397.9, "Molière": 542.7}, {"distance_Å": 1.0, "r²SCAN": 245.2, "LDA": 243.0, "PBE0": 246.1, "ωB97M-V": 247.3, "Hartree–Fock": 249.0, "MP2": 244.5, "CCSD(T)": 246.7, "ZBL": 325.7, "Kr–C": 245.1, "Molière": 328.8}, {"distance_Å": 1.1, "r²SCAN": 156.6, "LDA": 154.8, "PBE0": 157.4, "ωB97M-V": 158.4, "Hartree–Fock": 160.1, "MP2": 156.1, "CCSD(T)": 158.0, "ZBL": 212.8, "Kr–C": 153.2, "Molière": 201.3}, {"distance_Å": 1.2, "r²SCAN": 102.4, "LDA": 100.6, "PBE0": 103.1, "ωB97M-V": 103.9, "Hartree–Fock": 105.6, "MP2": 101.8, "CCSD(T)": 103.5, "ZBL": 142.0, "Kr–C": 96.82, "Molière": 124.2}, {"distance_Å": 1.3, "r²SCAN": 67.86, "LDA": 66.17, "PBE0": 68.46, "ωB97M-V": 69.06, "Hartree–Fock": 70.86, "MP2": 67.33, "CCSD(T)": 68.81, "ZBL": 96.56, "Kr–C": 61.75, "Molière": 77.2}, {"distance_Å": 1.4, "r²SCAN": 45.41, "LDA": 43.91, "PBE0": 45.98, "ωB97M-V": 46.47, "Hartree–Fock": 48.22, "MP2": 44.93, "CCSD(T)": 46.29, "ZBL": 66.8, "Kr–C": 39.66, "Molière": 48.27}, {"distance_Å": 1.5, "r²SCAN": 30.7, "LDA": 29.39, "PBE0": 31.23, "ωB97M-V": 31.65, "Hartree–Fock": 33.26, "MP2": 30.34, "CCSD(T)": 31.51, "ZBL": 46.94, "Kr–C": 25.63, "Molière": 30.33}, {"distance_Å": 1.6, "r²SCAN": 20.97, "LDA": 19.83, "PBE0": 21.48, "ωB97M-V": 21.84, "Hartree–Fock": 23.28, "MP2": 20.76, "CCSD(T)": 21.74, "ZBL": 33.45, "Kr–C": 16.64, "Molière": 19.14}, {"distance_Å": 1.8, "r²SCAN": 10.05, "LDA": 9.213, "PBE0": 10.5, "ωB97M-V": 10.83, "Hartree–Fock": 11.95, "MP2": 10.07, "CCSD(T)": 10.75, "ZBL": 17.6, "Kr–C": 7.1, "Molière": 7.714}, {"distance_Å": 2.0, "r²SCAN": 4.902, "LDA": 4.153, "PBE0": 5.295, "ωB97M-V": 5.408, "Hartree–Fock": 6.437, "MP2": 4.963, "CCSD(T)": 5.306, "ZBL": 9.626, "Kr–C": 3.069, "Molière": 3.147}, {"distance_Å": 2.2, "r²SCAN": 2.266, "LDA": 1.572, "PBE0": 2.497, "ωB97M-V": 2.556, "Hartree–Fock": 3.598, "MP2": 2.285, "CCSD(T)": 2.466, "ZBL": 5.42, "Kr–C": 1.34, "Molière": 1.297}, {"distance_Å": 2.4, "r²SCAN": 0.829, "LDA": 0.269, "PBE0": 0.987, "ωB97M-V": 1.049, "Hartree–Fock": 1.876, "MP2": 0.894, "CCSD(T)": 0.964, "ZBL": 3.118, "Kr–C": 0.59, "Molière": 0.539}, {"distance_Å": 2.6, "r²SCAN": 0.098, "LDA": -0.356, "PBE0": 0.205, "ωB97M-V": 0.278, "Hartree–Fock": 0.882, "MP2": 0.205, "CCSD(T)": 0.196, "ZBL": 1.823, "Kr–C": 0.262, "Molière": 0.226}, {"distance_Å": 2.8, "r²SCAN": -0.241, "LDA": -0.613, "PBE0": -0.169, "ωB97M-V": -0.081, "Hartree–Fock": 0.35, "MP2": -0.083, "CCSD(T)": -0.155, "ZBL": 1.079, "Kr–C": 0.117, "Molière": 0.095}], "closest_approach": {"about": "The turning point of a head-on collision with that energy in the centre-of-mass frame, by interpolating each method's energies.", "values": [{"energy_eV": 1, "distance_Å": {"r²SCAN": 2.368, "LDA": 2.271, "PBE0": 2.398, "ωB97M-V": 2.409, "Hartree–Fock": 2.569, "MP2": 2.379, "CCSD(T)": 2.393, "ZBL": 2.829, "Kr–C": 2.271, "Molière": 2.259}, "formulas'_errors_in_%_of_r²SCAN's_distance": {"ZBL": 19.5, "Kr–C": -4.1, "Molière": -4.6}, "of_the_methods_but_Hartree–Fock": {"spread_in_%_of_r²SCAN's_distance": 5.8, "against_ZBL": "all stop the atoms closer together"}}, {"energy_eV": 3, "distance_Å": {"r²SCAN": 2.131, "LDA": 2.073, "PBE0": 2.154, "ωB97M-V": 2.159, "Hartree–Fock": 2.258, "MP2": 2.133, "CCSD(T)": 2.152, "ZBL": 2.414, "Kr–C": 2.005, "Molière": 2.011}, "formulas'_errors_in_%_of_r²SCAN's_distance": {"ZBL": 13.3, "Kr–C": -5.9, "Molière": -5.6}, "of_the_methods_but_Hartree–Fock": {"spread_in_%_of_r²SCAN's_distance": 4.0, "against_ZBL": "all stop the atoms closer together"}}, {"energy_eV": 10, "distance_Å": {"r²SCAN": 1.801, "LDA": 1.779, "PBE0": 1.814, "ωB97M-V": 1.823, "Hartree–Fock": 1.856, "MP2": 1.802, "CCSD(T)": 1.821, "ZBL": 1.987, "Kr–C": 1.719, "Molière": 1.743}, "formulas'_errors_in_%_of_r²SCAN's_distance": {"ZBL": 10.3, "Kr–C": -4.6, "Molière": -3.3}, "of_the_methods_but_Hartree–Fock": {"spread_in_%_of_r²SCAN's_distance": 2.5, "against_ZBL": "all stop the atoms closer together"}}, {"energy_eV": 30, "distance_Å": {"r²SCAN": 1.506, "LDA": 1.495, "PBE0": 1.511, "ωB97M-V": 1.514, "Hartree–Fock": 1.528, "MP2": 1.503, "CCSD(T)": 1.513, "ZBL": 1.633, "Kr–C": 1.464, "Molière": 1.502}, "formulas'_errors_in_%_of_r²SCAN's_distance": {"ZBL": 8.4, "Kr–C": -2.8, "Molière": -0.2}, "of_the_methods_but_Hartree–Fock": {"spread_in_%_of_r²SCAN's_distance": 1.3, "against_ZBL": "all stop the atoms closer together"}}, {"energy_eV": 100, "distance_Å": {"r²SCAN": 1.206, "LDA": 1.201, "PBE0": 1.207, "ωB97M-V": 1.209, "Hartree–Fock": 1.213, "MP2": 1.204, "CCSD(T)": 1.208, "ZBL": 1.291, "Kr–C": 1.193, "Molière": 1.245}, "formulas'_errors_in_%_of_r²SCAN's_distance": {"ZBL": 7.0, "Kr–C": -1.1, "Molière": 3.3}, "of_the_methods_but_Hartree–Fock": {"spread_in_%_of_r²SCAN's_distance": 0.6, "against_ZBL": "all stop the atoms closer together"}}, {"energy_eV": 300, "distance_Å": {"r²SCAN": 0.957, "LDA": 0.955, "PBE0": 0.958, "ωB97M-V": 0.959, "Hartree–Fock": 0.96, "ZBL": 1.019, "Kr–C": 0.958, "Molière": 1.019}, "formulas'_errors_in_%_of_r²SCAN's_distance": {"ZBL": 6.5, "Kr–C": 0.1, "Molière": 6.4}, "of_the_methods_but_Hartree–Fock": {"spread_in_%_of_r²SCAN's_distance": 0.3, "against_ZBL": "all stop the atoms closer together"}}, {"energy_eV": 1000, "distance_Å": {"r²SCAN": 0.723, "LDA": 0.722, "PBE0": 0.723, "ωB97M-V": 0.724, "Hartree–Fock": 0.724, "ZBL": 0.76, "Kr–C": 0.721, "Molière": 0.781}, "formulas'_errors_in_%_of_r²SCAN's_distance": {"ZBL": 5.1, "Kr–C": -0.3, "Molière": 8.0}, "of_the_methods_but_Hartree–Fock": {"spread_in_%_of_r²SCAN's_distance": 0.2, "against_ZBL": "all stop the atoms closer together"}}, {"energy_eV": 3000, "distance_Å": {"r²SCAN": 0.533, "LDA": 0.532, "PBE0": 0.533, "ωB97M-V": 0.533, "Hartree–Fock": 0.533, "ZBL": 0.558, "Kr–C": 0.532, "Molière": 0.579}, "formulas'_errors_in_%_of_r²SCAN's_distance": {"ZBL": 4.8, "Kr–C": -0.1, "Molière": 8.7}, "of_the_methods_but_Hartree–Fock": {"spread_in_%_of_r²SCAN's_distance": 0.1, "against_ZBL": "all stop the atoms closer together"}}]}, "momentum_transfer_cross_section": {"about": "The classical scattering integral of 1 − cos θ over the impact area, at that energy in the centre-of-mass frame, by our own quadrature. A calculated curve counts only where it's positive, so the pair's attraction is left out. The nuclear stopping is the energy that the moving atom loses to one at rest, integrated over the impact area, and so is that area times half its loss in a head-on collision. It's for the elements' mean masses, and leaves out electronic stopping.", "values": [{"energy_eV": 100, "area_Å²": {"r²SCAN": 5.23, "LDA": 5.19, "PBE0": 5.24, "ωB97M-V": 5.26, "Hartree–Fock": 5.31, "MP2": 5.21, "CCSD(T)": 5.26, "ZBL": 6.01, "Kr–C": 5.05, "Molière": 5.44}, "formulas'_errors_in_%_of_r²SCAN's_area": {"ZBL": 15.0, "Kr–C": -3.4, "Molière": 4.0}, "nuclear_stopping": {"Cd on Lu": {"energy_in_the_laboratory_eV": 164, "eV_Å²": {"r²SCAN": 409.0, "ZBL": 470.0}}, "Lu on Cd": {"energy_in_the_laboratory_eV": 256, "eV_Å²": {"r²SCAN": 636.0, "ZBL": 732.0}}}}, {"energy_eV": 300, "area_Å²": {"r²SCAN": 3.35, "LDA": 3.34, "PBE0": 3.36, "ωB97M-V": 3.37, "Hartree–Fock": 3.37, "ZBL": 3.81, "Kr–C": 3.34, "Molière": 3.72}, "formulas'_errors_in_%_of_r²SCAN's_area": {"ZBL": 13.6, "Kr–C": -0.4, "Molière": 11.0}, "nuclear_stopping": {"Cd on Lu": {"energy_in_the_laboratory_eV": 493, "eV_Å²": {"r²SCAN": 787.0, "ZBL": 894.0}}, "Lu on Cd": {"energy_in_the_laboratory_eV": 767, "eV_Å²": {"r²SCAN": 1230.0, "ZBL": 1390.0}}}}, {"energy_eV": 1000, "area_Å²": {"r²SCAN": 1.96, "LDA": 1.95, "PBE0": 1.96, "ωB97M-V": 1.96, "Hartree–Fock": 1.96, "ZBL": 2.18, "Kr–C": 1.96, "Molière": 2.27}, "formulas'_errors_in_%_of_r²SCAN's_area": {"ZBL": 11.5, "Kr–C": 0.1, "Molière": 16.1}, "nuclear_stopping": {"Cd on Lu": {"energy_in_the_laboratory_eV": 1642, "eV_Å²": {"r²SCAN": 1530.0, "ZBL": 1710.0}}, "Lu on Cd": {"energy_in_the_laboratory_eV": 2556, "eV_Å²": {"r²SCAN": 2380.0, "ZBL": 2660.0}}}}, {"energy_eV": 3000, "area_Å²": {"r²SCAN": 1.11, "LDA": 1.11, "PBE0": 1.11, "ωB97M-V": 1.11, "Hartree–Fock": 1.11, "ZBL": 1.22, "Kr–C": 1.11, "Molière": 1.31}, "formulas'_errors_in_%_of_r²SCAN's_area": {"ZBL": 10.0, "Kr–C": -0.2, "Molière": 18.4}, "nuclear_stopping": {"Cd on Lu": {"energy_in_the_laboratory_eV": 4927, "eV_Å²": {"r²SCAN": 2600.0, "ZBL": 2860.0}}, "Lu on Cd": {"energy_in_the_laboratory_eV": 7669, "eV_Å²": {"r²SCAN": 4050.0, "ZBL": 4460.0}}}}]}, "electronic_states": {"about": "In r²SCAN. The screening is the energy as a share of the bare nuclei's repulsion. The spin is the excess of electrons with one spin over those with the other, or 2S. Where S² is well over S(S + 1), the determinant mixes several spin states, and its spin needn't be the true ground state's. Other methods' spins are given where their lowest configuration's differs. A dipole is positive if the second atom's end is. The next configuration's energy is over the lowest's, and is given only where one that was run lies within 1 eV. It has to differ in its numbers of σ, π, δ or φ electrons, or of doubly filled orbitals.", "values": [{"distance_Å": 0.4, "screening": 0.0624, "electrons": "41 σ, 50 π, 24 δ, 4 φ", "spin": 3, "S²": 3.76, "highest_filled_level_eV": -3.53, "dipole_D": 4.92, "next_configuration_eV": 0.46, "starts_tried": 20}, {"distance_Å": 0.45, "screening": 0.0485, "electrons": "43 σ, 50 π, 22 δ, 4 φ", "spin": 5, "S²": 8.76, "highest_filled_level_eV": -4.4, "dipole_D": 0.39, "next_configuration_eV": 0.75, "starts_tried": 20}, {"distance_Å": 0.5, "screening": 0.0379, "electrons": "43 σ, 50 π, 22 δ, 4 φ", "spin": 5, "S²": 8.76, "highest_filled_level_eV": -4.01, "dipole_D": 1.57, "starts_tried": 22}, {"distance_Å": 0.6, "screening": 0.0243, "electrons": "43 σ, 50 π, 22 δ, 4 φ", "spin": 5, "S²": 8.75, "highest_filled_level_eV": -3.16, "dipole_D": 4.4, "next_configuration_eV": 0.49, "starts_tried": 22}, {"distance_Å": 0.7, "screening": 0.0162, "electrons": "44 σ, 50 π, 21 δ, 4 φ", "spin": 3, "S²": 3.87, "highest_filled_level_eV": -4.14, "dipole_D": 4.75, "spin_in_other_methods": {"Hartree–Fock": 5}, "next_configuration_eV": 0.16, "starts_tried": 26}, {"distance_Å": 0.8, "screening": 0.0108, "electrons": "44 σ, 50 π, 21 δ, 4 φ", "spin": 3, "S²": 3.77, "highest_filled_level_eV": -4.01, "dipole_D": 4.74, "next_configuration_eV": 0.84, "starts_tried": 22}, {"distance_Å": 0.9, "screening": 0.00727, "electrons": "44 σ, 50 π, 21 δ, 4 φ", "spin": 3, "S²": 3.77, "highest_filled_level_eV": -3.83, "dipole_D": 4.64, "next_configuration_eV": 0.79, "starts_tried": 21}, {"distance_Å": 1.0, "screening": 0.005, "electrons": "44 σ, 50 π, 21 δ, 4 φ", "spin": 3, "S²": 3.77, "highest_filled_level_eV": -3.71, "dipole_D": 4.71, "next_configuration_eV": 0.61, "starts_tried": 21}, {"distance_Å": 1.1, "screening": 0.00351, "electrons": "44 σ, 50 π, 21 δ, 4 φ", "spin": 3, "S²": 3.77, "highest_filled_level_eV": -3.59, "dipole_D": 4.85, "next_configuration_eV": 0.32, "starts_tried": 22}, {"distance_Å": 1.2, "screening": 0.0025, "electrons": "44 σ, 50 π, 21 δ, 4 φ", "spin": 3, "S²": 3.77, "highest_filled_level_eV": -3.46, "dipole_D": 5.01, "next_configuration_eV": 0.03, "starts_tried": 21}, {"distance_Å": 1.3, "screening": 0.0018, "electrons": "45 σ, 50 π, 20 δ, 4 φ", "spin": 3, "S²": 3.75, "highest_filled_level_eV": -4.33, "dipole_D": 3.27, "next_configuration_eV": 0.24, "starts_tried": 22}, {"distance_Å": 1.4, "screening": 0.0013, "electrons": "45 σ, 50 π, 20 δ, 4 φ", "spin": 3, "S²": 3.75, "highest_filled_level_eV": -4.32, "dipole_D": 3.5, "next_configuration_eV": 0.48, "starts_tried": 21}, {"distance_Å": 1.5, "screening": 0.000938, "electrons": "45 σ, 50 π, 20 δ, 4 φ", "spin": 3, "S²": 3.75, "highest_filled_level_eV": -4.27, "dipole_D": 3.6, "next_configuration_eV": 0.61, "starts_tried": 22}, {"distance_Å": 1.6, "screening": 0.000684, "electrons": "45 σ, 50 π, 20 δ, 4 φ", "spin": 3, "S²": 3.75, "highest_filled_level_eV": -4.16, "dipole_D": 3.58, "next_configuration_eV": 0.54, "starts_tried": 22}, {"distance_Å": 1.8, "screening": 0.000369, "electrons": "45 σ, 50 π, 20 δ, 4 φ", "spin": 3, "S²": 3.76, "highest_filled_level_eV": -3.88, "dipole_D": 3.35, "next_configuration_eV": 0.38, "starts_tried": 22}, {"distance_Å": 2.0, "screening": 0.0002, "electrons": "45 σ, 50 π, 20 δ, 4 φ", "spin": 3, "S²": 3.76, "highest_filled_level_eV": -3.65, "dipole_D": 3.11, "spin_in_other_methods": {"LDA": 1, "ωB97M-V": 1, "MP2": 1, "CCSD(T)": 1}, "next_configuration_eV": 0.11, "starts_tried": 24}, {"distance_Å": 2.2, "screening": 0.000102, "electrons": "46 σ, 49 π, 20 δ, 4 φ", "spin": 1, "S²": 1.0, "highest_filled_level_eV": -3.83, "dipole_D": 0.87, "spin_in_other_methods": {"Hartree–Fock": 3}, "next_configuration_eV": 0.13, "starts_tried": 19}, {"distance_Å": 2.4, "screening": 4.05e-05, "electrons": "46 σ, 49 π, 20 δ, 4 φ", "spin": 1, "S²": 0.97, "highest_filled_level_eV": -3.66, "dipole_D": 0.77, "next_configuration_eV": 0.37, "starts_tried": 18}, {"distance_Å": 2.6, "screening": 5.22e-06, "electrons": "46 σ, 49 π, 20 δ, 4 φ", "spin": 1, "S²": 0.94, "highest_filled_level_eV": -3.5, "dipole_D": 0.79, "next_configuration_eV": 0.53, "starts_tried": 14}, {"distance_Å": 2.8, "screening": -1.37e-05, "electrons": "46 σ, 49 π, 20 δ, 4 φ", "spin": 1, "S²": 0.92, "highest_filled_level_eV": -3.36, "dipole_D": 0.83, "next_configuration_eV": 0.37, "starts_tried": 18}]}, "convergence_with_the_basis": [{"distance_Å": 0.5, "r²SCAN_eV": {"double_zeta": 3761.9, "triple_zeta": 3722.1, "quadruple_zeta": 3711.9}, "triple_over_quadruple_in_%": 0.3}, {"distance_Å": 1.0, "r²SCAN_eV": {"double_zeta": 250.0, "triple_zeta": 245.2, "quadruple_zeta": 243.7}, "triple_over_quadruple_in_%": 0.6}, {"distance_Å": 1.5, "r²SCAN_eV": {"double_zeta": 30.92, "triple_zeta": 30.7, "quadruple_zeta": 30.53}, "triple_over_quadruple_in_%": 0.6}, {"distance_Å": 2.2, "r²SCAN_eV": {"double_zeta": 2.292, "triple_zeta": 2.266, "quadruple_zeta": 2.265}, "triple_over_quadruple_in_%": 0.1}], "against_VASP": {"about": "How close VASP's PAW files can come. These are other runs than those above: r²SCAN without spin and with Fermi smearing of 0.3 eV, for the pair and its atoms, so that both codes treat spin and occupations alike. The values are free energies. VASP had its PBE-made files, a cubic box of 11 Å and the stated cutoff. Its error is against PySCF with all electrons, and includes those of its frozen cores, its overlapping spheres, its cutoff and its box, and that of PySCF's basis. The box's reached 3.5% in tests with Cs, at 3 eV. VASP's error is given as a percentage only where the all-electron repulsion is over 3 eV. A null is a run that didn't converge or finish, as VASP's may not where its spheres overlap far.", "values": [{"distance_Å": 1.1, "all_electrons_eV": 156.9, "VASP_eV": {"Cd and Lu_3 at 400 eV": 130.3, "Cd and Lu at 400 eV": 217.8, "Cd_sv_GW and Lu at 900 eV": 280.6}, "error_in_%": {"Cd and Lu_3 at 400 eV": -16.9, "Cd and Lu at 400 eV": 38.8, "Cd_sv_GW and Lu at 900 eV": 78.9}}, {"distance_Å": 1.2, "all_electrons_eV": 102.6, "VASP_eV": {"Cd and Lu_3 at 400 eV": 87.7, "Cd and Lu at 400 eV": 141.3, "Cd_sv_GW and Lu at 900 eV": 175.4}, "error_in_%": {"Cd and Lu_3 at 400 eV": -14.5, "Cd and Lu at 400 eV": 37.8, "Cd_sv_GW and Lu at 900 eV": 71.0}}, {"distance_Å": 1.3, "all_electrons_eV": 68.03, "VASP_eV": {"Cd and Lu_3 at 400 eV": 59.51, "Cd and Lu at 400 eV": 93.62, "Cd_sv_GW and Lu at 900 eV": 107.8}, "error_in_%": {"Cd and Lu_3 at 400 eV": -12.5, "Cd and Lu at 400 eV": 37.6, "Cd_sv_GW and Lu at 900 eV": 58.4}}, {"distance_Å": 1.4, "all_electrons_eV": 45.6, "VASP_eV": {"Cd and Lu_3 at 400 eV": 40.83, "Cd and Lu at 400 eV": 61.34, "Cd_sv_GW and Lu at 900 eV": 65.46}, "error_in_%": {"Cd and Lu_3 at 400 eV": -10.5, "Cd and Lu at 400 eV": 34.5, "Cd_sv_GW and Lu at 900 eV": 43.5}}, {"distance_Å": 1.5, "all_electrons_eV": 30.87, "VASP_eV": {"Cd and Lu_3 at 400 eV": 28.43, "Cd and Lu at 400 eV": 39.56, "Cd_sv_GW and Lu at 900 eV": 40.07}, "error_in_%": {"Cd and Lu_3 at 400 eV": -7.9, "Cd and Lu at 400 eV": 28.2, "Cd_sv_GW and Lu at 900 eV": 29.8}}, {"distance_Å": 1.6, "all_electrons_eV": 21.11, "VASP_eV": {"Cd and Lu_3 at 400 eV": 20.1, "Cd and Lu at 400 eV": 25.54, "Cd_sv_GW and Lu at 900 eV": 25.19}, "error_in_%": {"Cd and Lu_3 at 400 eV": -4.8, "Cd and Lu at 400 eV": 21.0, "Cd_sv_GW and Lu at 900 eV": 19.3}}, {"distance_Å": 1.8, "all_electrons_eV": 10.12, "VASP_eV": {"Cd and Lu_3 at 400 eV": 10.12, "Cd and Lu at 400 eV": 11.23, "Cd_sv_GW and Lu at 900 eV": 10.95}, "error_in_%": {"Cd and Lu_3 at 400 eV": 0.0, "Cd and Lu at 400 eV": 11.0, "Cd_sv_GW and Lu at 900 eV": 8.2}}, {"distance_Å": 2.0, "all_electrons_eV": 4.875, "VASP_eV": {"Cd and Lu_3 at 400 eV": 4.822, "Cd and Lu at 400 eV": 5.238, "Cd_sv_GW and Lu at 900 eV": 5.092}, "error_in_%": {"Cd and Lu_3 at 400 eV": -1.1, "Cd and Lu at 400 eV": 7.4, "Cd_sv_GW and Lu at 900 eV": 4.5}}, {"distance_Å": 2.2, "all_electrons_eV": 2.211, "VASP_eV": {"Cd and Lu_3 at 400 eV": 2.127, "Cd and Lu at 400 eV": 2.357, "Cd_sv_GW and Lu at 900 eV": 2.296}}, {"distance_Å": 2.4, "all_electrons_eV": 0.818, "VASP_eV": {"Cd and Lu_3 at 400 eV": 0.775, "Cd and Lu at 400 eV": 0.89, "Cd_sv_GW and Lu at 900 eV": 0.87}}]}, "run_times": ["a free atom's levels in PySCF, in r²SCAN and then Hartree–Fock, to choose its frozen core, 2 runs (1 atoms): 3 to 18 s each on 16 vCPUs (AMD EPYC).", "all-electron runs of a free atom in PySCF: a search of its configurations in r²SCAN, and then LDA, PBE0, ωB97M-V, Hartree–Fock, MP2 and CCSD(T), 2 runs (1 atoms): 19 to 147 s each on 16 vCPUs (AMD EPYC, Intel Xeon).", "all-electron runs of the pair at each distance in PySCF: a search of its configurations in r²SCAN, and then LDA, PBE0, ωB97M-V, Hartree–Fock, MP2 and CCSD(T) (2 atoms): 14,530 s on 32 vCPUs (AMD EPYC).", "a search of the pair's configurations, in all-electron Hartree–Fock in PySCF (2 atoms): 7,272 s on 32 vCPUs (AMD EPYC).", "all-electron runs of a free atom in PySCF, from each high-spin filling of its s and d orbitals: r²SCAN, LDA, PBE0, ωB97M-V, Hartree–Fock, MP2 and CCSD(T) (1 atoms): 289 s on 16 vCPUs (Intel Xeon).", "all-electron r²SCAN single points without spin in PySCF, of the pair and its atoms (2 atoms): 560 s on 16 vCPUs (AMD EPYC)."]}